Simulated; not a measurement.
{"formula": "Tl3La2NpTe6", "space_group": "C2/m", "property": "Mössbauer parameters", "of": {"nucleus": "237Np"}, "method": {"name": "r²SCAN+rVV10", "program": "dft", "known_error": "In our tests its isomer shifts missed 6 measured ones by 6 mm/s on average, of a range of 92."}, "notes": ["The parameters are for atoms at rest. They are calculated with harder PAW data than usual. Velocities are for the γ ray of 59.54 keV. The coupling is eQVzz, for the ground level's tabulated quadrupole moment Q of +3886 mb (Stone, IAEA, INDC(NDS)-0833, 2021).", "The isomer shift is against NpAl₂, from the density at the nucleus by a straight line that is fitted to the measured shifts of 6 sites. So few sites, of which only one is in a metal, make the known error itself unsure. The one of Np(VI) was missed by 16 mm/s when it was left out of the fit. We haven't compared this nucleus's calculated couplings with measured ones.", "Spin–orbit coupling is left out, which can move the gradients at and beside Tl, Np and Te. In our tests it moved some heavy elements' by next to nothing, and Bi's in Bi₂Se₃ by over half.", "The gradients are those of the magnetic state, whose order, uneven filling of the orbitals or slight distortion can give a site a gradient or an asymmetry that the structure's symmetry forbids.", "The remaining notes are on the crystal's structure and ground state.", "A partly filled 5f shell has several states in r²SCAN, and a calculation can end in one that is up to 0.1 eV per atom above the lowest, with another gap and another ranking of the magnetic orders.", "The ground state's moments on neptunium are the spins alone, without the orbital moments that spin–orbit coupling brings. The real moments on neptunium, and their order, may be quite different, or they may vanish.", "With moments on an open 5f shell, the gap in r²SCAN+rVV10 was typically one to two thirds of HSE06's in our tests, both without spin–orbit coupling, which may narrow them.", "With spin–orbit coupling a gap in r²SCAN+rVV10 is usually too narrow, so it needn't be nearer the real one than the gap without.", "r²SCAN+rVV10 can choose the wrong magnetic order, or give one to a crystal that really has none."], "caution": "The crystal's structure or ground state is in some doubt; see the notes after the results.", "values": {"sites": {"Np": {"isomer_shift_mm_per_s": 24, "quadrupole_coupling_mm_per_s": null}}}, "structure": {"cell": {"a": 7.969, "b": 13.801, "c": 8.458, "beta": 108.3}, "sites": [["Tl", "2a", 0, 0, 0], ["Tl", "4g", 0, 0.3322, 0], ["La", "4h", 0, 0.1665, 0.5], ["Np", "2d", 0, 0.5, 0.5], ["Te", "4i", 0.247, 0, 0.7248], ["Te", "8j", 0.2384, 0.3359, 0.7232]], "relaxed_in": "r²SCAN+rVV10", "starting_structure": "a calculated one from the Alexandria database"}, "ground_state": {"method": "r²SCAN+rVV10", "program": "dft", "energy_above_hull_meV_per_atom": 1, "magnetic_order": "antiferromagnetic", "kind_of_order_is_decided_in_this_method": false}, "notes_on_the_results": {"notes": ["At Np the calculation gives a quadrupole coupling eQVzz of +6.28 mm/s, from Vzz = +3.21 at 58° to its shortest bond (to Te) and η = 0.24, with Vzz in 10²¹ V/m².", "No quadrupole coupling is given as a value, since the f shell may be partly filled, and this calculation can't be relied on for which of its orbitals are filled.", "No hyperfine field is given, since at Np it usually comes mostly from the 5f electrons' orbital moment, which needs spin–orbit coupling.", "The remaining notes are on the crystal's structure and ground state.", "The magnetic order is undecided, since the lowest states are too close to rank with confidence. The spins lie 8.0 Å or more apart and hardly couple, so they would be paramagnetic at all but the lowest temperatures.", "The gap depends on the order: in r²SCAN+rVV10 and on the same k-points, another state, with a net moment of 4.0 μB per formula unit, has a gap that is 0.07 eV narrower.", "The ground state's band edges weren't searched for again with spin–orbit coupling, so its gap with that may be too wide."]}, "run_times": {"this_property": ["r²SCAN+rVV10 single point with electric field gradients (24 atoms, 48 k-points, spin-polarised, 800 eV cutoff): 2.1 min on 32 vCPUs (AMD EPYC)."]}}